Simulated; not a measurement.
{"material": "I4/m Nb₂₁S₈(100) on I4/mmm In(110)", "family": "joints between two conductors", "design": {"substrate": "In", "film": "Nb21S8", "fit": 1}, "method": "One abrupt interface between two stoichiometric slabs in vacuum, at 0 K, with the film strained to the substrate. Indices are on the axes of each space group's standard setting. Each crystal was relaxed beforehand in r²SCAN+rVV10 in VASP. The learned potential PET-MAD ranked its faces and endings, and with D3 chose the arrangement, and but for magnetic metals and some other magnets set the film's thinning and inner displacements and each slab's far face, which DFT holds as they are. r²SCAN+rVV10 in our DFT code (PAW, 480 eV, dipole correction) relaxed up to 6 Å on each side of the interface, and the same atoms of each slab alone, for up to three pairs of endings. The values are those of the pair with the highest work of separation less the cost of its two cuts, which is the potential's less what the bare slabs gain in DFT.", "check_against_measurements": {"summary": "The works were compared with published values for 30 pairs. The 6 pairs of solid elements, whose values rest on estimated surface energies, were 0.27 J/m² off (root mean square), but the 24 of a metal on a carbide, nitride or boride, mostly measured as liquid drops and then raised by 28% (the median by which the solid metals' calculated surface energies exceed their liquids' measured surface tensions), were 1.3 J/m² too high on average, and their differences hardly beat predicting none (1.15 against 1.26 J/m²). The work functions of 41 faces, nearly all of elements, were 0.31 eV off, and 0.11 eV too low on average. Works between other compounds, and the distance, are unchecked. About a fifth of the library was added after this comparison: most of its magnets, ordered alloys and semimetals, every crystal of over 24 atoms, and those with Pr, Nd or a noble gas.", "properties": {"work of separation": {"bar": "missed, with an error in a change of 1.18 J/m², against a bar of 0.45 and 1.44 for predicting no change", "least_change_taken_as_resolved": "1.45 J/m²"}, "contact potential": {"bar": "missed, with an error in a change of 0.41 eV, against a bar of 0.30 and 0.82 for predicting no change", "least_change_taken_as_resolved": "0.45 eV"}}}, "warnings": ["Only those faces of Nb₂₁S₈ that have small cells were tried, so it may have one of lower energy.", "Nothing tests how far the two crystals would react in time, or whether this interface could be grown. Other faces, endings or oxygen contents can give very different values."], "caution": "Some of these results are doubtful; see the notes after them.", "substrate": {"formula": "In", "space_group": "I4/mmm", "face": "(110)", "cells_in_the_ending": 1, "outer_planes_before_relaxing": "In, In at 2.3 Å", "bare_work_function_eV": 4.0}, "film": {"formula": "Nb21S8", "space_group": "I4/m", "face": "(100)", "cells_in_the_ending": 1, "outer_planes_before_relaxing": "NbS, Nb₃ at 0.5 Å, NbS₂ at 1.5 Å, Nb at 1.8 Å", "on_the_relaxed_bare_face": "each element's outermost atom lies at a depth of 0.0 Å for S and 0.2 Å for Nb", "note": "The lattice lengths are the unstrained crystal's, and the bare levels the strained film's.", "bare_work_function_eV": 3.94}, "fit": "1 cell of Nb₂₁S₈(100) on 5 of In(110), with [001] along [1-11], in 55.2 Å² and 83 atoms; the film is strained by −0.6% and −1.6% in the plane and +1.2% along its normal", "values": {"work_of_separation_J_per_m2": 2.22, "shortest_distance_across_A": 2.96, "contact_potential_eV": -0.06}, "standard_errors": {}, "definitions": {"work_of_separation_J_per_m2": "The energy to part the interface into two relaxed slabs, with the film still strained.", "shortest_distance_across_A": "The shortest distance between an atom of the substrate and one of the film.", "contact_potential_eV": "The film's work function less the substrate's, on the bare faces that join."}, "search": ["the learned potential PET-MAD, with D3's dispersion, relaxed 32 placings, and has a work of separation of 2.36 J/m² for this one", "Nb₂₁S₈ ends, before relaxing and in one cell of its face, in NbS, Nb₃ at 0.5 Å, NbS₂ at 1.5 Å, Nb at 1.8 Å"], "other_endings": [], "bonding": "shortest distance across 2.96 Å (Nb–In, the film's atom first); contacts within 1.17 times their covalent radii and 0.7 Å of both atoms' shortest: Nb–In 25.4 per nm² at 2.96–3.15 Å", "structure": {"cell_A": [[3.323, 0.0, 0.0], [-0.155, 16.612, 0.0], [0.0, 0.0, 40.32]], "symbols": "In In In In In In In In In In In In In In In In In In In In In In In In In Nb S Nb Nb Nb S S Nb Nb Nb S Nb Nb Nb Nb Nb Nb Nb S Nb Nb Nb S S Nb Nb Nb S Nb Nb S Nb Nb Nb S S Nb Nb Nb S Nb Nb Nb Nb Nb Nb Nb S Nb Nb Nb S S Nb Nb Nb S Nb", "substrate_atoms": 25, "positions_from_the_learned_potential_A": [[-0.15, 16.61, 6.58], [1.65, 1.66, 8.91], [0.0, 0.0, 11.25], [0.11, 1.87, 13.86], [0.01, 0.23, 16.48], [-0.03, 3.32, 6.58], [1.62, 4.98, 8.91], [-0.03, 3.32, 11.25], [1.62, 4.87, 13.5], [3.29, 3.24, 16.54], [-0.06, 6.64, 6.58], [1.58, 8.3, 8.91], [-0.06, 6.64, 11.25], [-0.08, 8.47, 13.98], [3.26, 6.17, 15.84], [-0.09, 9.97, 6.58], [1.55, 11.62, 8.91], [-0.09, 9.97, 11.25], [1.54, 12.71, 13.68], [1.58, 10.55, 15.53], [-0.12, 13.29, 6.58], [1.52, 14.95, 8.91], [-0.12, 13.29, 11.25], [1.55, 15.72, 13.98], [-0.12, 13.53, 16.2], [1.65, 2.14, 33.67], [-0.02, 4.06, 33.74], [3.2, 13.15, 33.22], [-0.04, 6.56, 32.89], [-0.15, 16.56, 33.13], [3.23, 9.02, 32.52], [1.53, 14.83, 32.47], [1.56, 10.95, 32.19], [1.63, 4.74, 31.95], [-0.02, 2.57, 31.4], [-0.1, 12.4, 31.02], [1.66, 0.39, 30.91], [1.58, 7.79, 30.97], [-0.14, 14.71, 30.43], [-0.09, 10.05, 30.07], [-0.05, 5.47, 29.66], [1.55, 12.31, 29.19], [1.63, 3.11, 29.15], [3.24, 7.81, 28.96], [3.31, 0.89, 28.66], [1.52, 15.29, 28.06], [1.57, 9.26, 27.75], [1.61, 5.32, 27.72], [-0.1, 11.15, 27.71], [3.28, 3.67, 26.9], [-0.12, 13.38, 26.77], [-0.06, 6.93, 26.66], [3.17, 16.08, 26.41], [1.64, 1.43, 26.23], [-0.09, 10.37, 25.34], [1.55, 12.33, 25.16], [1.61, 4.89, 24.91], [1.52, 15.02, 24.79], [1.59, 8.13, 24.67], [1.65, 0.65, 23.86], [-0.06, 6.49, 23.84], [3.3, 2.54, 23.83], [-0.12, 13.12, 23.5], [1.56, 10.89, 22.93], [1.63, 4.02, 22.61], [3.24, 8.69, 22.41], [3.16, 16.11, 22.35], [1.6, 6.35, 21.88], [1.65, 1.76, 21.54], [1.54, 13.74, 21.23], [-0.03, 3.99, 20.67], [-0.1, 11.39, 20.67], [1.49, 16.05, 20.46], [1.58, 9.22, 20.16], [3.25, 6.97, 19.6], [3.31, 0.94, 19.36], [-0.12, 13.57, 19.28], [1.64, 2.82, 19.11], [1.56, 11.94, 18.34], [1.61, 5.14, 18.25], [1.53, 15.14, 18.24], [1.59, 7.77, 17.93], [-0.08, 9.64, 17.83]], "relaxed_positions_A": [[-0.15, 16.61, 6.58], [1.65, 1.66, 8.91], [0.0, 0.0, 11.25], [0.04, 1.91, 13.89], [0.02, 0.22, 16.52], [-0.03, 3.32, 6.58], [1.62, 4.98, 8.91], [-0.03, 3.32, 11.25], [1.62, 4.83, 13.51], [3.29, 3.26, 16.55], [-0.06, 6.64, 6.58], [1.58, 8.3, 8.91], [-0.06, 6.64, 11.25], [-0.07, 8.49, 13.97], [3.27, 6.19, 15.85], [-0.09, 9.97, 6.58], [1.55, 11.62, 8.91], [-0.09, 9.97, 11.25], [1.53, 12.77, 13.72], [1.59, 10.55, 15.56], [-0.12, 13.29, 6.58], [1.52, 14.95, 8.91], [-0.12, 13.29, 11.25], [1.53, 15.78, 13.94], [-0.13, 13.57, 16.2], [1.66, 2.16, 33.69], [-0.02, 4.07, 33.77], [3.2, 13.16, 33.24], [-0.04, 6.57, 32.92], [-0.14, 16.58, 33.16], [3.23, 9.04, 32.55], [1.53, 14.84, 32.49], [1.57, 10.97, 32.22], [1.64, 4.76, 31.98], [-0.02, 2.59, 31.43], [-0.1, 12.41, 31.05], [1.66, 0.41, 30.93], [1.58, 7.8, 31.0], [-0.13, 14.73, 30.46], [-0.09, 10.06, 30.1], [-0.05, 5.48, 29.69], [1.56, 12.32, 29.21], [1.64, 3.12, 29.17], [3.25, 7.82, 28.99], [3.32, 0.91, 28.68], [1.52, 15.3, 28.09], [1.58, 9.27, 27.77], [1.62, 5.33, 27.74], [-0.09, 11.16, 27.73], [3.29, 3.68, 26.92], [-0.12, 13.39, 26.8], [-0.06, 6.94, 26.69], [3.18, 16.09, 26.43], [1.65, 1.44, 26.26], [-0.09, 10.38, 25.36], [1.55, 12.34, 25.18], [1.62, 4.9, 24.94], [1.52, 15.04, 24.82], [1.6, 8.14, 24.69], [1.65, 0.66, 23.89], [-0.05, 6.5, 23.86], [3.3, 2.55, 23.85], [-0.11, 13.13, 23.53], [1.57, 10.89, 22.95], [1.64, 4.02, 22.63], [3.25, 8.7, 22.41], [3.17, 16.11, 22.41], [1.61, 6.35, 21.91], [1.65, 1.75, 21.56], [1.53, 13.72, 21.22], [-0.02, 3.97, 20.68], [-0.1, 11.39, 20.69], [1.5, 16.05, 20.5], [1.58, 9.23, 20.16], [3.26, 6.96, 19.65], [3.31, 0.93, 19.42], [-0.13, 13.56, 19.29], [1.64, 2.82, 19.12], [1.54, 11.96, 18.33], [1.62, 5.14, 18.3], [1.52, 15.12, 18.28], [1.59, 7.74, 17.97], [-0.07, 9.61, 17.85]], "largest_force_eV_per_A": 0.029}, "notes_on_the_results": {"warnings": ["The joined cell has rearranged, moving an atom of In in In by 1.8 Å, and another search could end elsewhere.", "The calculated cell of In differs in shape from its measured one by over 5%, so the fit and the strains may not be the real crystal's.", "In the joined cell, through much of the slab of In, some distances between neighbours have changed by about 0.6 Å beyond any strain, so it may no longer have the structure that is named."]}, "run_times": ["structure search with the learned potential PET-MAD and D3 (83 atoms): 180 s on 16 vCPUs (AMD EPYC).", "r²SCAN+rVV10 relaxation of a slab in our DFT code, 3 runs (25 to 83 atoms): 76 to 291 s each on 16 vCPUs (Intel Xeon).", "r²SCAN+rVV10 single point of a slab in our DFT code, 3 runs (25 to 83 atoms): 48 to 252 s each on 16 vCPUs (Intel Xeon)."]}